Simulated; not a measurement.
{"formula": "Ba2AuUS5", "space_group": "Cmc2_1", "property": "relaxed structure and formation energy", "method": {"name": "r²SCAN+rVV10", "program": "dft", "known_error": "On compounds of Pa to Cm in our tests, with or without rVV10, it missed over 50 measured formation enthalpies by 0.07 to 0.08 eV per atom and 147 volumes by 2.2% on average. Its competing phases and elements may have used any of our builds. Put on one zero, their energies agreed within 0.13 meV per atom in nine of ten, but about one magnetic run in fifty ended in another state."}, "notes": ["A learned potential took the relaxation's first steps, and DFT finished it. No distortion of lower symmetry was looked for, except any that an order of spins or orbitals brings, so the crystal may be unstable against one.", "The values with spin–orbit coupling rest on a further run, with no atom moved and the spins started along c. All the others leave it out. With Pa to Cm we haven't tested the coupling's effect on the formation energy against measurement, and it can differ much between functionals and between programs.", "The hull is built from a list of measured and predicted phases of these elements, in the same method. Most of those were relaxed by a learned potential and then loosely by DFT, which in a few left the potential's cell as it was.", "In our tests the cohesive energies of 22 transition metals missed by 0.4 eV per atom on average, and a compound carries its elements' errors in proportion.", "In our tests the cohesive energies of Th to Cm missed by up to 1 eV per atom.", "The states at the Fermi level are averaged over about 0.1 eV.", "A label such as Ba1 counts that element's sites, in the structure's order.", "The formation energy is relative to bcc Ba, fcc Au, α-U and orthorhombic S₈.", "Our list of phases has no other structure of this formula, so none was compared.", "A partly filled 5f shell has several states in r²SCAN, and a calculation can end in one that is up to 0.1 eV per atom above the lowest, with another gap and another ranking of the magnetic orders.", "The moments on uranium are the spins alone, without the orbital moment, which opposes the spin and is usually as large or larger. The real moments on uranium, and their order, may be quite different, or they may vanish.", "Uranium has no stable isotope, so this crystal is radioactive.", "r²SCAN puts the filled 5f levels of uranium too high and the empty ones too low, which can close a gap, and then makes its magnetic order unreliable.", "r²SCAN+rVV10 can give a metal moments that are too large, or that the real one lacks, and can choose the wrong order."], "values": {"formation_energy_eV_per_atom": -1.737, "energy_above_hull_meV_per_atom": 26, "cohesive_energy_eV_per_atom": 5.03, "band_gap_eV": 0.0, "states_at_fermi_level_per_eV_per_atom": 0.35, "unenhanced_sommerfeld_coefficient_mJ_per_K2_per_mol_of_atoms": 0.83, "density_g_per_cm3": 6.23, "volume_Å3_per_atom": 25.78, "magnetic_order": "ferromagnetic", "kind_of_order_is_decided_in_this_method": true, "net_moment_μB_per_formula_unit": 1.36, "formation_energy_with_spin_orbit_eV_per_atom": -1.744, "band_gap_with_spin_orbit_eV": 0.0, "states_at_fermi_level_with_spin_orbit_per_eV_per_atom": 0.37, "dimensions_of_bonding": 3, "is_polar": true, "nearest_neighbours_Å": {"Au–S": 2.39, "U–S": 2.59, "Ba–S": 3.04}, "neighbours": {"Ba1 and Ba2": "8 S at 3.04 to 3.67 Å [more S from 4.24 Å]", "Au": "4 S (1 at 2.39, 2 at 2.46 and 1 at 2.90 Å) [AuS₄, with angles of 93, 96, 113 and 122°]", "U": "6 S at 2.59 to 2.71 Å [US₆ octahedron, angles 82 to 98°]", "S1": "2 Au at 2.46 Å, 1 U at 2.64 Å and 2 Ba at 3.50 and 3.67 Å", "S2": "2 U at 2.70 Å (98° apart) and 3 Ba (1 at 3.26 and 2 at 3.32 Å)", "S3": "2 U at 2.71 Å, 1 Au at 2.90 Å and 3 Ba (1 at 3.29 and 2 at 3.43 Å)", "S4": "1 U at 2.59 Å and 4 Ba (2 at 3.18 and 2 at 3.20 Å)", "S5": "1 Au at 2.39 Å and 4 Ba (2 at 3.04 and 2 at 3.07 Å)"}, "shortest_distances_of_other_pairs_Å": {"Au–U": 3.54, "Ba–Au": 3.92}, "lowest_mixture_of_other_formulas": [{"formula": "Ba2US4", "space_group": "Pbam", "share_of_atoms": 0.324, "formation_energy_eV_per_atom": -2.22, "structure_is_from": "Alexandria"}, {"formula": "BaAu2S2", "space_group": "I4_1/amd", "share_of_atoms": 0.278, "formation_energy_eV_per_atom": -1.066}, {"formula": "Ba2US6", "space_group": "P4_2/nmc", "share_of_atoms": 0.25, "formation_energy_eV_per_atom": -1.781, "structure_is_from": "the Materials Project"}, {"formula": "BaU2S5", "space_group": "P2_1/c", "share_of_atoms": 0.148, "formation_energy_eV_per_atom": -2.038, "structure_is_from": "the Materials Project"}], "energy_above_that_mixture_meV_per_atom": 26}, "structure": {"cell": {"a": 4.093, "b": 17.918, "c": 12.654}, "sites": [["Ba", "4a", 0, 0.1146, 0], ["Ba", "4a", 0, 0.1209, 0.3698], ["Au", "4a", 0, 0.4551, 0.2495], ["U", "4a", 0, 0.198, 0.6778], ["S", "4a", 0, 0.0529, 0.6429], ["S", "4a", 0, 0.2948, 0.0386], ["S", "4a", 0, 0.3008, 0.3187], ["S", "4a", 0, 0.3427, 0.6827], ["S", "4a", 0, 0.4983, 0.9263]], "relaxed_in": "r²SCAN+rVV10", "before_relaxation": {"source": "a calculated one from the Alexandria database", "space_group": "Cmc2_1", "cell": {"a": 4.15, "b": 18.238, "c": 12.819}, "sites": [["Ba", "4a", 0, 0.1123, 0], ["Ba", "4a", 0, 0.1193, 0.3732], ["Au", "4a", 0, 0.4386, 0.2586], ["U", "4a", 0, 0.2023, 0.6763], ["S", "4a", 0, 0.0641, 0.6467], ["S", "4a", 0, 0.2908, 0.04], ["S", "4a", 0, 0.2967, 0.314], ["S", "4a", 0, 0.3441, 0.6836], ["S", "4a", 0, 0.4987, 0.9258]]}}, "notes_on_the_results": {"notes": ["Through its 8 S, Ba1 shares faces with 3 Ba, edges with 3 Ba, 2 Au and 3 U, and corners with 4 Ba, 2 Au and 3 U. Through its 8 S, Ba2 shares faces with 3 Ba and 1 U, edges with 3 Ba and 2 U, and corners with 4 Ba, 5 Au and 2 U. Through its 4 S, Au shares edges with 2 Ba and 2 U, and corners with 7 Ba and 2 Au (Au–S–Au 113°). Through its 6 S, U shares a face with 1 Ba, edges with 5 Ba, 2 Au and 2 U, and corners with 5 Ba."]}, "run_times": {"relaxation_and_ground_state": ["The learned potential PET-OMat, first guess at the structure, which DFT may not use (18 atoms): 11 s on 4 vCPUs (AMD EPYC).", "r²SCAN+rVV10 single point (18 atoms, 20 k-points, spin-polarised): 5.5 min on 4 vCPUs (Intel Xeon).", "r²SCAN+rVV10 single point, 5 runs (spin-polarised, light settings): from 2.3 min (18 atoms, 120 k-points) to 7.6 min (36 atoms, 60 k-points) on 16 vCPUs (Intel Xeon), summing to 24 min.", "r²SCAN+rVV10 relaxation, 3 runs (spin-polarised): from 10 min (18 atoms, 80 k-points, 9 steps) to 38 min (36 atoms, 48 k-points, 7 steps) on 16 vCPUs (Intel Xeon), summing to 69 min.", "r²SCAN+rVV10 single point, 11 runs: from 18 s (18 atoms, 120 k-points, light settings) to 13 min (36 atoms, 160 k-points, spin-polarised) on 16 vCPUs (Intel Xeon), summing to 29 min.", "r²SCAN+rVV10 single point (72 atoms, 80 k-points, spin-polarised): 10 min on 32 vCPUs (Intel Xeon).", "r²SCAN+rVV10 relaxation, unfinished (72 atoms, 24 k-points, spin-polarised): 10 h on 16 vCPUs (Intel Xeon).", "r²SCAN+rVV10 single point with band energies (18 atoms, 320 k-points, bands at 118 k-points, spin-polarised): 4.3 min on 16 vCPUs (Intel Xeon).", "r²SCAN+rVV10 single point with density of states (18 atoms, 81 k-points, 648-point k-mesh for the density of states, spin-polarised): 1.8 min on 16 vCPUs (Intel Xeon).", "r²SCAN+rVV10+SOC single point with density of states (18 atoms, 81 k-points, 648-point k-mesh for the density of states): 4.6 min on 16 vCPUs (Intel Xeon).", "Together these used 206 vCPU-hours."]}}